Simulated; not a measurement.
{"series": "Core levels after a step on hydroxylated wurtzite ZnO(10-10), with 3.0 terminal OH, 3.0 bridging OH and 3.0 H₂O per nm²: AlL₃ binds at O–H and loses L as HL", "what_changes": "the ligand L", "about": "These values are gathered from the members' own records, and the series may have further members that aren't given here. A pair of members is compared in the methods that have both. The methods disagree on it if two put it in opposite orders, each by more than any stated margin, and it's otherwise too close to tell if one is within that margin. Signs are counted likewise. A percentage is null where the mean size is within the margin. Agreement between methods doesn't show that they're right.", "quantities": [{"quantity": "Al 2p3/2 binding energy from the clean face's vacuum level, in eV", "methods_and_checks": ["Plane-wave PAW DFT in VASP 6.6.1, as the difference of total energies with and without a core hole, corrected on a surface for the hole's periodic images. Each functional takes the same structure, which r²SCAN+rVV10 in our DFT code relaxed, mostly from a learned potential's proposal. Each element's binding energies are tied to one measured line, so the functionals' agreement on their size shows little, and it's their changes between members that test them. The runs have a frozen core, and on our test molecules r²SCAN's 2p shifts of Al, Si, P and S were on average 6 to 7% larger than all-electron PySCF's, by up to 0.6 eV, and some metals' were off by as large a share or more. A small shift whose initial- and final-state parts nearly cancel can be off by a larger one. A member with unlike atoms of an element gives the sort that its note names. Unless the quantity names an element, that atom can be of another element from one member to the next, as the one that binds comes first. Outside metals each face has its own zero, its vacuum level, so a change of binding energy between faces includes that of their potentials, and spectra wouldn't show it as it stands. Members can differ in their site and coverage, and their own records have the known errors."], "members": [{"member": "Cl (monomer)", "note": "2p3/2 of Al in AlCl2, bonded to 2 Cl, and to 2 O of the surface; its own record has a doubt; its sort is unchecked against measurements", "r²SCAN": 79.22, "HSE06": 79.24, "PBEsol": 78.94}, {"member": "Me (monomer)", "note": "2p3/2 of Al in C2H6Al, bonded to 2 C, and to 2 O of the surface; its sort is unchecked against measurements", "r²SCAN": 77.62, "HSE06": 77.62, "PBEsol": 77.45}], "agreement": {"margin": 0.1, "all methods": {"on_each_member's_sign": {"agree": 2, "disagree": 0}, "on_each_pair's_order": {"agree": 1, "disagree": 0}}, "HSE06 against r²SCAN": {"on_each_member's_sign": {"agree": 2, "disagree": 0}, "on_each_pair's_order": {"agree": 1, "disagree": 0}, "mean_difference": 0.01, "mean_absolute_difference_as_percent_of_the_mean_size": 0.0, "mean_absolute_difference_in_changes_between_members_as_percent_of_their_mean_size": 1.2}, "PBEsol against r²SCAN": {"on_each_member's_sign": {"agree": 2, "disagree": 0}, "on_each_pair's_order": {"agree": 1, "disagree": 0}, "mean_difference": -0.225, "mean_absolute_difference_as_percent_of_the_mean_size": 0.3, "mean_absolute_difference_in_changes_between_members_as_percent_of_their_mean_size": 6.9}}}, {"quantity": "shift from the substrate's own line, of a surface atom that the species has changed, in eV", "methods_and_checks": ["Plane-wave PAW DFT in VASP 6.6.1, as the difference of total energies with and without a core hole, corrected on a surface for the hole's periodic images. Each functional takes the same structure, which r²SCAN+rVV10 in our DFT code relaxed, mostly from a learned potential's proposal. Each element's binding energies are tied to one measured line, so the functionals' agreement on their size shows little, and it's their changes between members that test them. The runs have a frozen core, and on our test molecules r²SCAN's 2p shifts of Al, Si, P and S were on average 6 to 7% larger than all-electron PySCF's, by up to 0.6 eV, and some metals' were off by as large a share or more. A small shift whose initial- and final-state parts nearly cancel can be off by a larger one. A member with unlike atoms of an element gives the sort that its note names. Unless the quantity names an element, that atom can be of another element from one member to the next, as the one that binds comes first. Outside metals each face has its own zero, its vacuum level, so a change of binding energy between faces includes that of their potentials, and spectra wouldn't show it as it stands. Members can differ in their site and coverage, and their own records have the known errors."], "members": [{"member": "Cl (monomer)", "note": "1s of surface O bonded to H and Zn, and to Al of the species; its own record has a doubt; its sort is unchecked against measurements", "r²SCAN": 1.37, "HSE06": 1.4, "PBEsol": 1.22}, {"member": "Me (monomer)", "note": "1s of surface O bonded to H and Zn, and to Al of the species; the mean of 1 at 1.17 and 1 at 2.22 in r²SCAN; its sort is unchecked against measurements", "r²SCAN": 1.69, "HSE06": 1.71, "PBEsol": 1.52}], "agreement": {"margin": 0.1, "all methods": {"on_each_member's_sign": {"agree": 2, "disagree": 0}, "on_each_pair's_order": {"agree": 1, "disagree": 0}}, "HSE06 against r²SCAN": {"on_each_member's_sign": {"agree": 2, "disagree": 0}, "on_each_pair's_order": {"agree": 1, "disagree": 0}, "mean_difference": 0.025, "mean_absolute_difference_as_percent_of_the_mean_size": 1.6, "mean_absolute_difference_in_changes_between_members_as_percent_of_their_mean_size": 3.1}, "PBEsol against r²SCAN": {"on_each_member's_sign": {"agree": 2, "disagree": 0}, "on_each_pair's_order": {"agree": 1, "disagree": 0}, "mean_difference": -0.16, "mean_absolute_difference_as_percent_of_the_mean_size": 10.5, "mean_absolute_difference_in_changes_between_members_as_percent_of_their_mean_size": 6.2}}}]}